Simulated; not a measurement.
{"formula": "Ba2CaAu4Ga3", "space_group": "P-4m2", "property": "optical response and colour of a metal", "method": {"name": "r²SCAN", "program": "dft", "known_error": "In our tests on 21 metals, its reflectance near 633 nm missed the measured one by 4 percentage points in the median, but by 19 to 28 in copper, TiN and AuAl₂, and in an earlier test by 38 in VN."}, "notes": ["The spectrum is that of independent particles, without local fields or spin–orbit coupling. The free electrons' damping isn't calculated, but taken as 0.1 eV. The transitions between bands are smeared by 0.1 eV, and their lifetimes, which would smooth peaks and dips, are left out.", "A reflectance is a flat surface's at normal incidence, and the colour is that of its mirror reflection in daylight. They and ε are means over polarisations. The film is free-standing and has that mean ε, and the sunlight is AM1.5G. The sphere is far smaller than the wavelength, and a value for a range is a mean over photon energy.", "r²SCAN puts the filled d bands of Au too high, so any transitions from them begin too low, in a true metal by some tenths of an eV.", "The lowest plasmon is taken as the first energy at which ε₁ rises through zero with an ε₂ under 2, or under 5 if that zero is sharp. The strongest peak of energy loss can lie far higher. Over 8 eV ε₁ often grazes zero, so the plasmon can be many eV wide, and another zero could have counted. Its energy hasn't been tested against measurement."], "values": {"unscreened_plasma_energy_of_free_electrons_eV": 3.63, "least_unscreened_plasma_energy_over_polarisations_eV": 2.74, "polarisation_of_plasmon_and_onset": "across c", "lowest_plasmon_eV": 10.56, "interband_onset_eV": null, "reflectance_percent": {"450 nm": 58, "550 nm": 58, "633 nm": 60, "650 nm": 60}, "permittivity_at_633_nm": {"ε1": -6.6, "ε2": 16}, "interband_ε2": {"0.5 eV": 69, "0.75 eV": 58, "1 eV": 31, "1.25 eV": 25, "1.5 eV": 22, "2 eV": 16, "3 eV": 6.4, "5 eV": 5.7}, "plasmonic_quality_−ε1/ε2_at_633_nm": 0.41, "colour_CIELAB": {"L*": 81, "a*": 3, "b*": 1, "C*": 3}, "sunlight_absorbed_by_an_opaque_piece_percent": 38, "daylight_through_a_10_nm_film_percent": 31, "width_of_hyperbolic_range_eV": 0.0, "absorption_of_a_small_sphere_in_water_um2_per_um3": {"400 to 700 nm": 25, "700 to 1350 nm": 5.9}, "mean_interband_ε2_from_800_to_2500_nm": 39}, "structure": {"cell": {"a": 4.685, "c": 11.19}, "sites": [["Ba", "2g", 0, 0.5, 0.2703], ["Ca", "1a", 0, 0, 0], ["Au", "1c", 0.5, 0.5, 0.5], ["Au", "1d", 0, 0, 0.5], ["Au", "2g", 0, 0.5, 0.8461], ["Ga", "1b", 0.5, 0.5, 0], ["Ga", "2g", 0, 0.5, 0.6114]], "relaxed_in": "r²SCAN", "starting_structure": "a calculated one from the Alexandria database"}, "ground_state": {"method": "r²SCAN", "program": "dft", "energy_above_hull_meV_per_atom": 89, "magnetic_order": "none"}, "notes_on_the_results": {"notes": ["The free electrons' plasma energy is 3.63 eV (4.0 across c and 2.7 along c). The plasmon is given for light polarised across c, where the crystal conducts best. That polarisation's ε₁ first rises through zero at 4.08 eV, but with an ε₂ of 4.3 that is too damped to count as a plasmon. With such a loss a zero counts only if its width is under a fifth of its energy, and this one's width is 1.90 eV. The lowest zero that is sharp, or has little loss, is the plasmon at 10.56 eV. By axis, the lowest plasmons are: none under 8 eV (a zero at 4.08 eV is too damped) across c and 4.59 eV (a zero at 0.27 eV is too damped) along c.", "Up to 8 eV, the mean ε₂ of the transitions between bands has a local peak of 6.2 at 5.6 eV. For light polarised across c, the ε₂ of the transitions between bands is already over 1 at 0.3 eV, the lowest energy that is looked at, so no onset is given. A clear window, in which it stays under 1 just above the plasmon, is looked for only where the plasmon lies under 5 eV.", "At 633 nm, depending on the polarisation, it reflects 57% across c and 66% along c, a contrast of 9 points.", "Between 0.5 and 5 eV, a small sphere of it in water absorbs with its most prominent peak at 3.76 eV, where its cross-section for each volume is 71 μm² per μm³ and ε is −1.9 + 4.9i for the polarisation that absorbs most. The sphere's plasmon needs ε₁ near −3.5 and a small ε₂.", "From 4.08 eV to 4.59 eV, ε₁ is negative for one polarisation and positive for another, and that is the widest of several such stretches. But to count as hyperbolic it has to be larger in size than ε₂ in both, and no such range is 0.05 eV wide. Within that stretch it comes nearest at 4.50 eV, where ε is 1.2 + 5.0i across c and −0.87 + 3.5i along c."]}, "run_times": {"this_property": ["r²SCAN single point with independent-particle optics (10 atoms, 256 k-points, 128-point k-mesh for the optics, 160 bands, k·p interpolation between the k-points): 1.9 min on 4 vCPUs (AMD EPYC)."]}}